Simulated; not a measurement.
{"material": "amorphous Sn₀.₆Hf₀.₄O₁.₄₅N₀.₃₆ on GaN", "family": "amorphous insulators on GaN and silicon carbide", "design": {"channel": "GaN", "host": "Sn", "guest": "Hf", "share": 0.4, "nitrogen": 0.2}, "what": "one periodic stack of amorphous Sn₀.₆Hf₀.₄O₁.₄₅N₀.₃₆ and GaN(0001), with two interfaces", "formula": "Ga120Hf16Sn24H18N136O65", "method": "Quenched from the melt with the learned potential PET-MAD, and partly relaxed in r²SCAN with the channel's inner planes held. The barriers use this stack's line-up, HSE06 edges for the channel, and dielectric-dependent PBE0 edges for the vibrating glass. The channel is two mirrored halves, whose backs are capped with hydrogen and face each other across a gap.", "check_against_measurements": {"summary": "Barriers for holes were compared with 18 photoemission values from three groups, mostly of simple oxides on GaN. A change of insulator within one group's values was 0.63 eV off, against 1.03 eV for predicting no change, but among the metal oxides alone it was hardly better than predicting no change. Barriers for electrons failed the same check (1.6 eV off, no better than no change), and oxynitrides, the interface's own dipole and the other properties are unchecked.", "properties": {"barrier for holes": {"bar": "missed, with an error in a change of 0.63 eV, where 0.5 was allowed and predicting no change gives 1.03", "least_change_taken_as_resolved": "0.65 eV"}}, "failed": {"barrier for electrons": "an error in a change of 1.63 eV, against a bar of 0.50 and 1.60 for predicting no change"}}, "caveats": ["By our own rule, a cell is partly crystallised if its cations' strongest Bragg peak is over half a perfect crystal's. Glassy ones have 0.15 to 0.4 of it, and some lie between.", "The hybrid's gaps of these glasses can miss those of real films by about 2 eV either way. Silica's is 9.9 eV against a measured 8.9 (Afanas'ev and Stesmans, 2000), and MgO's barriers on GaN are 2.3 eV for holes and 0.1 for electrons, against a measured 1.2 and 2.8 (Supardan and colleagues, 2019)."], "caution": "Some of these results are doubtful; see the notes after them.", "quench_ps": 13.8, "partly_crystallised": false, "strongest_bragg_peak_of_the_cations": 0.344, "barriers_ev": {"electrons": -0.182, "holes": -0.275}, "r2scan_gap_at_one_k_point_ev": 1.385, "largest_force_left_ev_angstrom": 0.081, "structure_from_learned_potential": {"lattice_angstrom": [[9.567, 5.524, 0.0], [-9.567, 5.524, 0.0], [0.0, 0.0, 46.937]], "sites_fractional": [["Ga", 0.9987, 0.4975, 0.5955], ["Ga", 0.1688, 0.832, 0.5975], ["Ga", 0.994, 0.9947, 0.5987], ["Ga", 0.1689, 0.3213, 0.5952], ["Ga", 0.3318, 0.6612, 0.5969], ["Ga", 0.3351, 0.1572, 0.5992], ["Ga", 0.498, 0.4943, 0.5978], ["Ga", 0.6631, 0.8286, 0.5978], ["Ga", 0.5002, 0.9934, 0.5973], ["Ga", 0.6661, 0.3302, 0.5966], ["Ga", 0.8312, 0.6607, 0.597], ["Ga", 0.8367, 0.169, 0.5987], ["N", 0.1673, 0.6645, 0.5841], ["N", 0.335, 0.9949, 0.5834], ["N", 0.1652, 0.1538, 0.5843], ["N", 0.3332, 0.4942, 0.5838], ["N", 0.4981, 0.8256, 0.5837], ["N", 0.4985, 0.3296, 0.5844], ["N", 0.6648, 0.6627, 0.5849], ["N", 0.8293, 0.9971, 0.585], ["N", 0.6676, 0.164, 0.5844], ["N", 0.8327, 0.4972, 0.5831], ["N", 0.9976, 0.8295, 0.5849], ["N", 0.0046, 0.3314, 0.5835], ["Ga", 0.1672, 0.667, 0.5422], ["Ga", 0.3337, 0.9998, 0.5423], ["Ga", 0.1667, 0.1641, 0.5424], ["Ga", 0.3337, 0.4996, 0.5421], ["Ga", 0.4999, 0.8326, 0.5422], ["Ga", 0.4994, 0.3326, 0.5426], ["Ga", 0.6663, 0.6663, 0.5425], ["Ga", 0.833, 1.0, 0.5428], ["Ga", 0.6669, 0.1662, 0.5426], ["Ga", 0.8331, 0.4998, 0.5417], ["Ga", 1.0, 0.8332, 0.5428], ["Ga", 0.0003, 0.3327, 0.542], ["N", 0.0, 0.5, 0.5288], ["N", 0.1667, 0.8333, 0.5288], ["N", 0.0, 0.0, 0.5288], ["N", 0.1667, 0.3333, 0.5288], ["N", 0.3333, 0.6667, 0.5288], ["N", 0.3333, 0.1667, 0.5288], ["N", 0.5, 0.5, 0.5288], ["N", 0.6667, 0.8333, 0.5288], ["N", 0.5, 0.0, 0.5288], ["N", 0.6667, 0.3333, 0.5288], ["N", 0.8333, 0.6667, 0.5288], ["N", 0.8333, 0.1667, 0.5288], ["Ga", 0.0, 0.5, 0.4871], ["Ga", 0.1667, 0.8333, 0.4871], ["Ga", 0.0, 0.0, 0.4871], ["Ga", 0.1667, 0.3333, 0.4871], ["Ga", 0.3333, 0.6667, 0.4871], ["Ga", 0.3333, 0.1667, 0.4871], ["Ga", 0.5, 0.5, 0.4871], ["Ga", 0.6667, 0.8333, 0.4871], ["Ga", 0.5, 0.0, 0.4871], ["Ga", 0.6667, 0.3333, 0.4871], ["Ga", 0.8333, 0.6667, 0.4871], ["Ga", 0.8333, 0.1667, 0.4871], ["N", 0.1667, 0.6667, 0.4735], ["N", 0.3333, 1.0, 0.4735], ["N", 0.1667, 0.1667, 0.4735], ["N", 0.3333, 0.5, 0.4735], ["N", 0.5, 0.8333, 0.4735], ["N", 0.5, 0.3333, 0.4735], ["N", 0.6667, 0.6667, 0.4735], ["N", 0.8333, 1.0, 0.4735], ["N", 0.6667, 0.1667, 0.4735], ["N", 0.8333, 0.5, 0.4735], ["N", 0.0, 0.8333, 0.4735], ["N", 1.0, 0.3333, 0.4735], ["Ga", 0.1667, 0.6667, 0.4318], ["Ga", 0.3333, 1.0, 0.4318], ["Ga", 0.1667, 0.1667, 0.4318], ["Ga", 0.3333, 0.5, 0.4318], ["Ga", 0.5, 0.8333, 0.4318], ["Ga", 0.5, 0.3333, 0.4318], ["Ga", 0.6667, 0.6667, 0.4318], ["Ga", 0.8333, 1.0, 0.4318], ["Ga", 0.6667, 0.1667, 0.4318], ["Ga", 0.8333, 0.5, 0.4318], ["Ga", 0.0, 0.8333, 0.4318], ["Ga", 1.0, 0.3333, 0.4318], ["N", 0.0, 0.5, 0.4181], ["N", 0.1667, 0.8333, 0.4181], ["N", 0.0, 0.0, 0.4181], ["N", 0.1667, 0.3333, 0.4181], ["N", 0.3333, 0.6667, 0.4181], ["N", 0.3333, 0.1667, 0.4181], ["N", 0.5, 0.5, 0.4181], ["N", 0.6667, 0.8333, 0.4181], ["N", 0.5, 0.0, 0.4181], ["N", 0.6667, 0.3333, 0.4181], ["N", 0.8333, 0.6667, 0.4181], ["N", 0.8333, 0.1667, 0.4181], ["Ga", 0.0, 0.5, 0.3764], ["Ga", 0.1667, 0.8333, 0.3764], ["Ga", 0.0, 0.0, 0.3764], ["Ga", 0.1667, 0.3333, 0.3764], ["Ga", 0.3333, 0.6667, 0.3764], ["Ga", 0.3333, 0.1667, 0.3764], ["Ga", 0.5, 0.5, 0.3764], ["Ga", 0.6667, 0.8333, 0.3764], ["Ga", 0.5, 0.0, 0.3764], ["Ga", 0.6667, 0.3333, 0.3764], ["Ga", 0.8333, 0.6667, 0.3764], ["Ga", 0.8333, 0.1667, 0.3764], ["N", 0.1667, 0.6667, 0.3628], ["N", 0.3333, 1.0, 0.3628], ["N", 0.1667, 0.1667, 0.3628], ["N", 0.3333, 0.5, 0.3628], ["N", 0.5, 0.8333, 0.3628], ["N", 0.5, 0.3333, 0.3628], ["N", 0.6667, 0.6667, 0.3628], ["N", 0.8333, 1.0, 0.3628], ["N", 0.6667, 0.1667, 0.3628], ["N", 0.8333, 0.5, 0.3628], ["N", 0.0, 0.8333, 0.3628], ["N", 1.0, 0.3333, 0.3628], ["H", 0.3333, 1.0, 0.3411], ["H", 0.1667, 0.1667, 0.3411], ["H", 0.3333, 0.5, 0.3411], ["H", 0.5, 0.8333, 0.3411], ["H", 0.6667, 0.6667, 0.3411], ["H", 0.6667, 0.1667, 0.3411], ["H", 0.8333, 0.5, 0.3411], ["H", 0.0, 0.8333, 0.3411], ["H", 1.0, 0.3333, 0.3411], ["Ga", 0.0018, 0.4998, 0.0014], ["Ga", 0.1717, 0.8406, 0.002], ["Ga", 0.0006, 0.0042, 0.0003], ["Ga", 0.1693, 0.3399, 0.9982], ["Ga", 0.3362, 0.6718, 0.9999], ["Ga", 0.3351, 0.1737, 0.0009], ["Ga", 0.5002, 0.5046, 0.9988], ["Ga", 0.6689, 0.839, 0.9989], ["Ga", 0.5009, 0.004, 0.9992], ["Ga", 0.6669, 0.3365, 0.9996], ["Ga", 0.8294, 0.6703, 0.0038], ["Ga", 0.8344, 0.1699, 0.9987], ["N", 0.1696, 0.67, 0.0143], ["N", 0.3385, 0.008, 0.0143], ["N", 0.1684, 0.1727, 0.0135], ["N", 0.3355, 0.505, 0.0138], ["N", 0.5029, 0.8397, 0.0132], ["N", 0.5026, 0.3397, 0.0137], ["N", 0.6632, 0.6713, 0.0144], ["N", 0.832, 0.0036, 0.0139], ["N", 0.6675, 0.17, 0.0129], ["N", 0.8321, 0.5016, 0.0143], ["N", 0.0006, 0.8375, 0.0148], ["N", 0.9998, 0.3327, 0.0136], ["Ga", 0.1676, 0.6668, 0.0554], ["Ga", 0.3348, 0.0014, 0.0555], ["Ga", 0.1669, 0.1679, 0.0549], ["Ga", 0.3335, 0.5004, 0.0548], ["Ga", 0.5007, 0.8342, 0.0548], ["Ga", 0.5007, 0.3347, 0.0551], ["Ga", 0.665, 0.6672, 0.0555], ["Ga", 0.8327, 0.0003, 0.0549], ["Ga", 0.667, 0.1669, 0.0547], ["Ga", 0.8329, 0.4994, 0.0556], ["Ga", 0.0005, 0.8346, 0.0558], ["Ga", 0.0001, 0.3324, 0.0549], ["N", 0.0, 0.5, 0.069], ["N", 0.1667, 0.8333, 0.069], ["N", 0.0, 0.0, 0.069], ["N", 0.1667, 0.3333, 0.069], ["N", 0.3333, 0.6667, 0.069], ["N", 0.3333, 0.1667, 0.069], ["N", 0.5, 0.5, 0.069], ["N", 0.6667, 0.8333, 0.069], ["N", 0.5, 0.0, 0.069], ["N", 0.6667, 0.3333, 0.069], ["N", 0.8333, 0.6667, 0.069], ["N", 0.8333, 0.1667, 0.069], ["Ga", 0.0, 0.5, 0.1107], ["Ga", 0.1667, 0.8333, 0.1107], ["Ga", 0.0, 0.0, 0.1107], ["Ga", 0.1667, 0.3333, 0.1107], ["Ga", 0.3333, 0.6667, 0.1107], ["Ga", 0.3333, 0.1667, 0.1107], ["Ga", 0.5, 0.5, 0.1107], ["Ga", 0.6667, 0.8333, 0.1107], ["Ga", 0.5, 0.0, 0.1107], ["Ga", 0.6667, 0.3333, 0.1107], ["Ga", 0.8333, 0.6667, 0.1107], ["Ga", 0.8333, 0.1667, 0.1107], ["N", 0.1667, 0.6667, 0.1243], ["N", 0.3333, 1.0, 0.1243], ["N", 0.1667, 0.1667, 0.1243], ["N", 0.3333, 0.5, 0.1243], ["N", 0.5, 0.8333, 0.1243], ["N", 0.5, 0.3333, 0.1243], ["N", 0.6667, 0.6667, 0.1243], ["N", 0.8333, 1.0, 0.1243], ["N", 0.6667, 0.1667, 0.1243], ["N", 0.8333, 0.5, 0.1243], ["N", 0.0, 0.8333, 0.1243], ["N", 1.0, 0.3333, 0.1243], ["Ga", 0.1667, 0.6667, 0.166], ["Ga", 0.3333, 1.0, 0.166], ["Ga", 0.1667, 0.1667, 0.166], ["Ga", 0.3333, 0.5, 0.166], ["Ga", 0.5, 0.8333, 0.166], ["Ga", 0.5, 0.3333, 0.166], ["Ga", 0.6667, 0.6667, 0.166], ["Ga", 0.8333, 1.0, 0.166], ["Ga", 0.6667, 0.1667, 0.166], ["Ga", 0.8333, 0.5, 0.166], ["Ga", 0.0, 0.8333, 0.166], ["Ga", 1.0, 0.3333, 0.166], ["N", 0.0, 0.5, 0.1796], ["N", 0.1667, 0.8333, 0.1796], ["N", 0.0, 0.0, 0.1796], ["N", 0.1667, 0.3333, 0.1796], ["N", 0.3333, 0.6667, 0.1796], ["N", 0.3333, 0.1667, 0.1796], ["N", 0.5, 0.5, 0.1796], ["N", 0.6667, 0.8333, 0.1796], ["N", 0.5, 0.0, 0.1796], ["N", 0.6667, 0.3333, 0.1796], ["N", 0.8333, 0.6667, 0.1796], ["N", 0.8333, 0.1667, 0.1796], ["Ga", 0.0, 0.5, 0.2213], ["Ga", 0.1667, 0.8333, 0.2213], ["Ga", 0.0, 0.0, 0.2213], ["Ga", 0.1667, 0.3333, 0.2213], ["Ga", 0.3333, 0.6667, 0.2213], ["Ga", 0.3333, 0.1667, 0.2213], ["Ga", 0.5, 0.5, 0.2213], ["Ga", 0.6667, 0.8333, 0.2213], ["Ga", 0.5, 0.0, 0.2213], ["Ga", 0.6667, 0.3333, 0.2213], ["Ga", 0.8333, 0.6667, 0.2213], ["Ga", 0.8333, 0.1667, 0.2213], ["N", 0.1667, 0.6667, 0.235], ["N", 0.3333, 1.0, 0.235], ["N", 0.1667, 0.1667, 0.235], ["N", 0.3333, 0.5, 0.235], ["N", 0.5, 0.8333, 0.235], ["N", 0.5, 0.3333, 0.235], ["N", 0.6667, 0.6667, 0.235], ["N", 0.8333, 1.0, 0.235], ["N", 0.6667, 0.1667, 0.235], ["N", 0.8333, 0.5, 0.235], ["N", 0.0, 0.8333, 0.235], ["N", 1.0, 0.3333, 0.235], ["H", 0.3333, 1.0, 0.2567], ["H", 0.1667, 0.1667, 0.2567], ["H", 0.3333, 0.5, 0.2567], ["H", 0.5, 0.8333, 0.2567], ["H", 0.6667, 0.6667, 0.2567], ["H", 0.6667, 0.1667, 0.2567], ["H", 0.8333, 0.5, 0.2567], ["H", 0.0, 0.8333, 0.2567], ["H", 1.0, 0.3333, 0.2567], ["O", 0.3294, 0.1776, 0.8616], ["Hf", 0.1942, 0.2063, 0.8871], ["O", 0.6639, 0.0068, 0.9165], ["O", 0.8405, 0.1234, 0.8284], ["N", 0.6683, 0.0542, 0.6885], ["O", 0.804, 0.4219, 0.7464], ["O", 0.3498, 0.892, 0.908], ["O", 0.4911, 0.0012, 0.9585], ["O", 0.8236, 0.675, 0.964], ["O", 0.185, 0.0182, 0.9059], ["O", 0.1855, 0.139, 0.6932], ["N", 0.1682, 0.8467, 0.9625], ["Sn", 0.8076, 0.7655, 0.7143], ["Sn", 0.3406, 0.4288, 0.8234], ["Sn", 0.3102, 0.9431, 0.7903], ["N", 0.1605, 0.8369, 0.8593], ["O", 0.991, 0.5119, 0.9633], ["O", 0.0272, 0.0251, 0.8605], ["Hf", 0.1445, 0.4465, 0.6524], ["Hf", 0.5167, 0.7348, 0.7752], ["O", 0.5294, 0.8941, 0.8], ["Sn", 0.9958, 0.6707, 0.8303], ["N", 0.8581, 0.6448, 0.7996], ["Sn", 0.2689, 0.5104, 0.7194], ["O", 0.6461, 0.3163, 0.9598], ["O", 0.1646, 0.728, 0.8022], ["Sn", 0.6659, 0.6858, 0.8448], ["Sn", 0.8267, 0.2794, 0.7705], ["Hf", 0.6458, 0.3055, 0.7176], ["N", 0.3322, 0.9727, 0.6981], ["Sn", 0.8355, 0.3323, 0.6611], ["O", 0.4923, 0.422, 0.7956], ["Hf", 0.0234, 0.1389, 0.8284], ["O", 0.4889, 0.517, 0.8524], ["O", 0.4375, 0.5498, 0.7445], ["O", 0.6468, 0.8217, 0.6392], ["O", 0.0235, 0.3886, 0.6855], ["O", 0.1956, 0.2601, 0.7971], ["O", 0.7088, 0.3143, 0.7976], ["Sn", 0.6628, 0.4932, 0.6612], ["O", 0.31, 0.4605, 0.6808], ["N", 0.8706, 0.1321, 0.7569], ["N", 0.9958, 0.8034, 0.6972], ["N", 0.5064, 0.5111, 0.9584], ["Hf", 0.3683, 0.3497, 0.7606], ["O", 0.815, 0.1626, 0.9591], ["O", 0.647, 0.6416, 0.6857], ["O", 0.3233, 0.6259, 0.6369], ["N", 0.6487, 0.1609, 0.684], ["O", 0.4033, 0.7139, 0.695], ["Hf", 0.6387, 0.9864, 0.8344], ["Hf", 0.6979, 0.467, 0.7784], ["O", 0.1836, 0.334, 0.7423], ["Hf", 0.4791, 0.8316, 0.9284], ["O", 0.1645, 0.8359, 0.6367], ["O", 0.3468, 0.1809, 0.9612], ["Hf", 0.3524, 0.0237, 0.8729], ["Sn", 0.6735, 0.1829, 0.933], ["O", 0.8021, 0.9321, 0.6982], ["O", 0.478, 0.1668, 0.9147], ["O", 0.1878, 0.3085, 0.6355], ["Sn", 0.0014, 0.8217, 0.6552], ["Sn", 0.7936, 0.0037, 0.659], ["O", 0.005, 0.3985, 0.7918], ["Hf", 0.3136, 0.2729, 0.6666], ["O", 0.7836, 0.324, 0.9037], ["Sn", 0.1523, 0.6672, 0.8844], ["N", 0.3492, 0.1554, 0.6389], ["Hf", 0.9956, 0.6759, 0.9495], ["Hf", 0.489, 0.6652, 0.6631], ["O", 0.6687, 0.7422, 0.8028], ["Sn", 0.8252, 0.5044, 0.8868], ["Sn", 0.5016, 0.3471, 0.9354], ["O", 0.6868, 0.3531, 0.636], ["O", 0.4971, 0.9631, 0.6357], ["Sn", 0.704, 0.0047, 0.7306], ["O", 0.3706, 0.6918, 0.9609], ["O", 0.5036, 0.5015, 0.639], ["O", 0.1743, 0.3769, 0.9606], ["O", 0.2369, 0.1354, 0.7518], ["N", 0.3439, 0.5838, 0.7993], ["O", 0.9859, 0.0259, 0.9629], ["N", 0.8358, 0.682, 0.861], ["Sn", 0.17, 0.5705, 0.7812], ["O", 0.9794, 0.9291, 0.7438], ["O", 0.3411, 0.3567, 0.9125], ["Sn", 0.1651, 0.98, 0.7185], ["O", 0.5154, 0.0384, 0.8537], ["O", 0.7864, 0.4535, 0.6876], ["O", 0.65, 0.156, 0.7421], ["O", 0.5344, 0.3436, 0.7464], ["O", 0.9513, 0.9634, 0.639], ["O", 0.9992, 0.4872, 0.6352], ["Sn", 0.3077, 0.0062, 0.9394], ["Sn", 0.3298, 0.8187, 0.7214], ["N", 0.9883, 0.5228, 0.8584], ["O", 0.6706, 0.5094, 0.9123], ["O", 0.851, 0.8528, 0.9133], ["O", 0.2291, 0.8842, 0.7501], ["O", 0.6764, 0.8405, 0.9589], ["N", 0.1975, 0.6232, 0.7388], ["O", 0.766, 0.6421, 0.7485], ["O", 0.9844, 0.995, 0.7974], ["O", 0.7067, 0.8307, 0.7503], ["O", 0.4984, 0.8637, 0.7448], ["Hf", 0.8734, 0.0381, 0.9333], ["O", 0.6469, 0.8444, 0.8573], ["Sn", 0.997, 0.8553, 0.8847], ["Sn", 0.054, 0.1345, 0.76], ["Sn", 0.4316, 0.0568, 0.661], ["O", 0.5058, 0.3338, 0.6863], ["O", 0.269, 0.6222, 0.9091], ["O", 0.1787, 0.3114, 0.8515], ["Sn", 0.3293, 0.5104, 0.9369], ["Hf", 0.8488, 0.8033, 0.7787], ["N", 0.8698, 0.1896, 0.6387], ["Hf", 0.6842, 0.6855, 0.9345], ["N", 0.9956, 0.6804, 0.9073], ["O", 0.5219, 0.6846, 0.9148], ["O", 0.8286, 0.6547, 0.6377], ["O", 0.0207, 0.1656, 0.908]]}, "structure_after_r2scan": {"lattice_angstrom": [[9.567, 5.524, 0.0], [-9.567, 5.524, 0.0], [0.0, 0.0, 46.937]], "sites_fractional": [["Ga", 0.9995, 0.4965, 0.5961], ["Ga", 0.1672, 0.8308, 0.5974], ["Ga", 0.9936, 0.993, 0.599], ["Ga", 0.168, 0.3209, 0.5961], ["Ga", 0.3314, 0.6604, 0.5976], ["Ga", 0.3355, 0.1563, 0.5999], ["Ga", 0.4978, 0.4936, 0.598], ["Ga", 0.6634, 0.8284, 0.5979], ["Ga", 0.4987, 0.9925, 0.5974], ["Ga", 0.6661, 0.3298, 0.5967], ["Ga", 0.8314, 0.6601, 0.5975], ["Ga", 0.8356, 0.1667, 0.5984], ["N", 0.1675, 0.6637, 0.5841], ["N", 0.3338, 0.994, 0.5834], ["N", 0.1653, 0.1538, 0.5847], ["N", 0.3327, 0.4933, 0.584], ["N", 0.4978, 0.8246, 0.5838], ["N", 0.4985, 0.3292, 0.5844], ["N", 0.6649, 0.6621, 0.5849], ["N", 0.8296, 0.9956, 0.5847], ["N", 0.6668, 0.1632, 0.5843], ["N", 0.8335, 0.4969, 0.5833], ["N", 0.9965, 0.8285, 0.5845], ["N", 0.0043, 0.3303, 0.5835], ["Ga", 0.1673, 0.6668, 0.5425], ["Ga", 0.3336, 0.9998, 0.5425], ["Ga", 0.1667, 0.1642, 0.5429], ["Ga", 0.3335, 0.4994, 0.5424], ["Ga", 0.4997, 0.8324, 0.5424], ["Ga", 0.4994, 0.3326, 0.5428], ["Ga", 0.6664, 0.6662, 0.5428], ["Ga", 0.833, 0.9997, 0.5429], ["Ga", 0.6667, 0.1662, 0.5427], ["Ga", 0.8333, 0.4999, 0.542], ["Ga", 0.9996, 0.8331, 0.5428], ["Ga", 0.0005, 0.3328, 0.5422], ["N", 0.0, 0.5, 0.5288], ["N", 0.1667, 0.8333, 0.5288], ["N", 0.0, 0.0, 0.5288], ["N", 0.1667, 0.3333, 0.5288], ["N", 0.3333, 0.6667, 0.5288], ["N", 0.3333, 0.1667, 0.5288], ["N", 0.5, 0.5, 0.5288], ["N", 0.6667, 0.8333, 0.5288], ["N", 0.5, 0.0, 0.5288], ["N", 0.6667, 0.3333, 0.5288], ["N", 0.8333, 0.6667, 0.5288], ["N", 0.8333, 0.1667, 0.5288], ["Ga", 0.0, 0.5, 0.4871], ["Ga", 0.1667, 0.8333, 0.4871], ["Ga", 0.0, 0.0, 0.4871], ["Ga", 0.1667, 0.3333, 0.4871], ["Ga", 0.3333, 0.6667, 0.4871], ["Ga", 0.3333, 0.1667, 0.4871], ["Ga", 0.5, 0.5, 0.4871], ["Ga", 0.6667, 0.8333, 0.4871], ["Ga", 0.5, 0.0, 0.4871], ["Ga", 0.6667, 0.3333, 0.4871], ["Ga", 0.8333, 0.6667, 0.4871], ["Ga", 0.8333, 0.1667, 0.4871], ["N", 0.1667, 0.6667, 0.4735], ["N", 0.3333, 1.0, 0.4735], ["N", 0.1667, 0.1667, 0.4735], ["N", 0.3333, 0.5, 0.4735], ["N", 0.5, 0.8333, 0.4735], ["N", 0.5, 0.3333, 0.4735], ["N", 0.6667, 0.6667, 0.4735], ["N", 0.8333, 1.0, 0.4735], ["N", 0.6667, 0.1667, 0.4735], ["N", 0.8333, 0.5, 0.4735], ["N", 0.0, 0.8333, 0.4735], ["N", 1.0, 0.3333, 0.4735], ["Ga", 0.1667, 0.6667, 0.4318], ["Ga", 0.3333, 1.0, 0.4318], ["Ga", 0.1667, 0.1667, 0.4318], ["Ga", 0.3333, 0.5, 0.4318], ["Ga", 0.5, 0.8333, 0.4318], ["Ga", 0.5, 0.3333, 0.4318], ["Ga", 0.6667, 0.6667, 0.4318], ["Ga", 0.8333, 1.0, 0.4318], ["Ga", 0.6667, 0.1667, 0.4318], ["Ga", 0.8333, 0.5, 0.4318], ["Ga", 0.0, 0.8333, 0.4318], ["Ga", 1.0, 0.3333, 0.4318], ["N", 0.0, 0.5, 0.4181], ["N", 0.1667, 0.8333, 0.4181], ["N", 0.0, 0.0, 0.4181], ["N", 0.1667, 0.3333, 0.4181], ["N", 0.3333, 0.6667, 0.4181], ["N", 0.3333, 0.1667, 0.4181], ["N", 0.5, 0.5, 0.4181], ["N", 0.6667, 0.8333, 0.4181], ["N", 0.5, 0.0, 0.4181], ["N", 0.6667, 0.3333, 0.4181], ["N", 0.8333, 0.6667, 0.4181], ["N", 0.8333, 0.1667, 0.4181], ["Ga", 0.0, 0.5, 0.3764], ["Ga", 0.1667, 0.8333, 0.3764], ["Ga", 0.0, 0.0, 0.3764], ["Ga", 0.1667, 0.3333, 0.3764], ["Ga", 0.3333, 0.6667, 0.3764], ["Ga", 0.3333, 0.1667, 0.3764], ["Ga", 0.5, 0.5, 0.3764], ["Ga", 0.6667, 0.8333, 0.3764], ["Ga", 0.5, 0.0, 0.3764], ["Ga", 0.6667, 0.3333, 0.3764], ["Ga", 0.8333, 0.6667, 0.3764], ["Ga", 0.8333, 0.1667, 0.3764], ["N", 0.1667, 0.6667, 0.3628], ["N", 0.3333, 1.0, 0.3628], ["N", 0.1667, 0.1667, 0.3628], ["N", 0.3333, 0.5, 0.3628], ["N", 0.5, 0.8333, 0.3628], ["N", 0.5, 0.3333, 0.3628], ["N", 0.6667, 0.6667, 0.3628], ["N", 0.8333, 1.0, 0.3628], ["N", 0.6667, 0.1667, 0.3628], ["N", 0.8333, 0.5, 0.3628], ["N", 0.0, 0.8333, 0.3628], ["N", 1.0, 0.3333, 0.3628], ["H", 0.3333, 1.0, 0.3411], ["H", 0.1667, 0.1667, 0.3411], ["H", 0.3333, 0.5, 0.3411], ["H", 0.5, 0.8333, 0.3411], ["H", 0.6667, 0.6667, 0.3411], ["H", 0.6667, 0.1667, 0.3411], ["H", 0.8333, 0.5, 0.3411], ["H", 0.0, 0.8333, 0.3411], ["H", 1.0, 0.3333, 0.3411], ["Ga", 0.0019, 0.5008, 0.001], ["Ga", 0.1717, 0.8419, 0.0019], ["Ga", 0.0003, 0.0057, 0.9999], ["Ga", 0.169, 0.3412, 0.998], ["Ga", 0.3362, 0.6729, 0.0], ["Ga", 0.3347, 0.1749, 0.0008], ["Ga", 0.4996, 0.5057, 0.9988], ["Ga", 0.6686, 0.8404, 0.999], ["Ga", 0.5007, 0.0052, 0.9993], ["Ga", 0.6664, 0.3373, 0.9996], ["Ga", 0.8288, 0.6713, 0.0038], ["Ga", 0.834, 0.1711, 0.9988], ["N", 0.1694, 0.6711, 0.0141], ["N", 0.3384, 0.0092, 0.0141], ["N", 0.168, 0.1736, 0.0132], ["N", 0.3352, 0.5061, 0.0136], ["N", 0.5028, 0.8411, 0.0131], ["N", 0.5024, 0.3406, 0.0135], ["N", 0.6628, 0.6725, 0.0142], ["N", 0.8321, 0.005, 0.0136], ["N", 0.6672, 0.1711, 0.0128], ["N", 0.832, 0.5026, 0.014], ["N", 0.0003, 0.8386, 0.0145], ["N", 0.9999, 0.334, 0.0134], ["Ga", 0.1674, 0.6669, 0.0554], ["Ga", 0.3347, 0.0016, 0.0555], ["Ga", 0.1667, 0.1681, 0.0548], ["Ga", 0.3334, 0.5004, 0.0549], ["Ga", 0.5006, 0.8344, 0.0549], ["Ga", 0.5006, 0.3348, 0.0551], ["Ga", 0.6648, 0.6673, 0.0555], ["Ga", 0.8328, 0.0005, 0.055], ["Ga", 0.6669, 0.167, 0.0548], ["Ga", 0.8329, 0.4995, 0.0555], ["Ga", 0.0004, 0.8348, 0.0557], ["Ga", 0.0002, 0.3327, 0.0549], ["N", 0.0, 0.5, 0.069], ["N", 0.1667, 0.8333, 0.069], ["N", 0.0, 0.0, 0.069], ["N", 0.1667, 0.3333, 0.069], ["N", 0.3333, 0.6667, 0.069], ["N", 0.3333, 0.1667, 0.069], ["N", 0.5, 0.5, 0.069], ["N", 0.6667, 0.8333, 0.069], ["N", 0.5, 0.0, 0.069], ["N", 0.6667, 0.3333, 0.069], ["N", 0.8333, 0.6667, 0.069], ["N", 0.8333, 0.1667, 0.069], ["Ga", 0.0, 0.5, 0.1107], ["Ga", 0.1667, 0.8333, 0.1107], ["Ga", 0.0, 0.0, 0.1107], ["Ga", 0.1667, 0.3333, 0.1107], ["Ga", 0.3333, 0.6667, 0.1107], ["Ga", 0.3333, 0.1667, 0.1107], ["Ga", 0.5, 0.5, 0.1107], ["Ga", 0.6667, 0.8333, 0.1107], ["Ga", 0.5, 0.0, 0.1107], ["Ga", 0.6667, 0.3333, 0.1107], ["Ga", 0.8333, 0.6667, 0.1107], ["Ga", 0.8333, 0.1667, 0.1107], ["N", 0.1667, 0.6667, 0.1243], ["N", 0.3333, 1.0, 0.1243], ["N", 0.1667, 0.1667, 0.1243], ["N", 0.3333, 0.5, 0.1243], ["N", 0.5, 0.8333, 0.1243], ["N", 0.5, 0.3333, 0.1243], ["N", 0.6667, 0.6667, 0.1243], ["N", 0.8333, 1.0, 0.1243], ["N", 0.6667, 0.1667, 0.1243], ["N", 0.8333, 0.5, 0.1243], ["N", 0.0, 0.8333, 0.1243], ["N", 1.0, 0.3333, 0.1243], ["Ga", 0.1667, 0.6667, 0.166], ["Ga", 0.3333, 1.0, 0.166], ["Ga", 0.1667, 0.1667, 0.166], ["Ga", 0.3333, 0.5, 0.166], ["Ga", 0.5, 0.8333, 0.166], ["Ga", 0.5, 0.3333, 0.166], ["Ga", 0.6667, 0.6667, 0.166], ["Ga", 0.8333, 1.0, 0.166], ["Ga", 0.6667, 0.1667, 0.166], ["Ga", 0.8333, 0.5, 0.166], ["Ga", 0.0, 0.8333, 0.166], ["Ga", 1.0, 0.3333, 0.166], ["N", 0.0, 0.5, 0.1796], ["N", 0.1667, 0.8333, 0.1796], ["N", 0.0, 0.0, 0.1796], ["N", 0.1667, 0.3333, 0.1796], ["N", 0.3333, 0.6667, 0.1796], ["N", 0.3333, 0.1667, 0.1796], ["N", 0.5, 0.5, 0.1796], ["N", 0.6667, 0.8333, 0.1796], ["N", 0.5, 0.0, 0.1796], ["N", 0.6667, 0.3333, 0.1796], ["N", 0.8333, 0.6667, 0.1796], ["N", 0.8333, 0.1667, 0.1796], ["Ga", 0.0, 0.5, 0.2213], ["Ga", 0.1667, 0.8333, 0.2213], ["Ga", 0.0, 0.0, 0.2213], ["Ga", 0.1667, 0.3333, 0.2213], ["Ga", 0.3333, 0.6667, 0.2213], ["Ga", 0.3333, 0.1667, 0.2213], ["Ga", 0.5, 0.5, 0.2213], ["Ga", 0.6667, 0.8333, 0.2213], ["Ga", 0.5, 0.0, 0.2213], ["Ga", 0.6667, 0.3333, 0.2213], ["Ga", 0.8333, 0.6667, 0.2213], ["Ga", 0.8333, 0.1667, 0.2213], ["N", 0.1667, 0.6667, 0.235], ["N", 0.3333, 1.0, 0.235], ["N", 0.1667, 0.1667, 0.235], ["N", 0.3333, 0.5, 0.235], ["N", 0.5, 0.8333, 0.235], ["N", 0.5, 0.3333, 0.235], ["N", 0.6667, 0.6667, 0.235], ["N", 0.8333, 1.0, 0.235], ["N", 0.6667, 0.1667, 0.235], ["N", 0.8333, 0.5, 0.235], ["N", 0.0, 0.8333, 0.235], ["N", 1.0, 0.3333, 0.235], ["H", 0.3333, 1.0, 0.2567], ["H", 0.1667, 0.1667, 0.2567], ["H", 0.3333, 0.5, 0.2567], ["H", 0.5, 0.8333, 0.2567], ["H", 0.6667, 0.6667, 0.2567], ["H", 0.6667, 0.1667, 0.2567], ["H", 0.8333, 0.5, 0.2567], ["H", 0.0, 0.8333, 0.2567], ["H", 1.0, 0.3333, 0.2567], ["O", 0.3287, 0.1835, 0.8608], ["Hf", 0.1919, 0.21, 0.8872], ["O", 0.6627, 0.0095, 0.916], ["O", 0.8363, 0.1175, 0.8254], ["N", 0.6646, 0.0425, 0.6885], ["O", 0.8159, 0.4212, 0.747], ["O", 0.346, 0.8899, 0.9077], ["O", 0.4914, 0.0045, 0.9581], ["O", 0.8215, 0.6765, 0.9638], ["O", 0.1858, 0.0239, 0.9056], ["O", 0.187, 0.128, 0.6933], ["N", 0.1685, 0.8481, 0.9621], ["Sn", 0.8112, 0.7626, 0.7152], ["Sn", 0.3473, 0.4255, 0.8243], ["Sn", 0.3225, 0.9383, 0.7928], ["N", 0.1623, 0.8434, 0.8594], ["O", 0.9926, 0.5136, 0.9627], ["O", 0.0262, 0.0287, 0.8598], ["Hf", 0.1427, 0.442, 0.6546], ["Hf", 0.5248, 0.7344, 0.7755], ["O", 0.5171, 0.8908, 0.8], ["Sn", 0.0022, 0.6768, 0.8313], ["N", 0.8687, 0.6476, 0.7995], ["Sn", 0.2928, 0.5178, 0.7212], ["O", 0.6456, 0.3185, 0.9593], ["O", 0.1718, 0.7243, 0.8034], ["Sn", 0.6666, 0.6913, 0.8463], ["Sn", 0.8352, 0.275, 0.7711], ["Hf", 0.6569, 0.3069, 0.7186], ["N", 0.327, 0.9579, 0.697], ["Sn", 0.8304, 0.3231, 0.6616], ["O", 0.503, 0.4203, 0.7972], ["Hf", 0.0246, 0.1428, 0.8277], ["O", 0.4926, 0.5191, 0.8534], ["O", 0.4569, 0.5531, 0.7461], ["O", 0.6465, 0.8211, 0.639], ["O", 0.0101, 0.3725, 0.6855], ["O", 0.2052, 0.2584, 0.7975], ["O", 0.7185, 0.3129, 0.7979], ["Sn", 0.6639, 0.4915, 0.6619], ["O", 0.31, 0.4564, 0.6816], ["N", 0.8871, 0.1397, 0.7536], ["N", 0.9976, 0.7972, 0.6978], ["N", 0.5049, 0.5126, 0.958], ["Hf", 0.3783, 0.3462, 0.7622], ["O", 0.8146, 0.1646, 0.9589], ["O", 0.6498, 0.6416, 0.6858], ["O", 0.3239, 0.6226, 0.6372], ["N", 0.6477, 0.1619, 0.6838], ["O", 0.4083, 0.7092, 0.6958], ["Hf", 0.6343, 0.9882, 0.8337], ["Hf", 0.7083, 0.4668, 0.7792], ["O", 0.2013, 0.3359, 0.742], ["Hf", 0.4792, 0.8328, 0.9286], ["O", 0.1573, 0.8311, 0.6361], ["O", 0.3473, 0.1829, 0.9608], ["Hf", 0.355, 0.0335, 0.8731], ["Sn", 0.6726, 0.1844, 0.9331], ["O", 0.8125, 0.93, 0.698], ["O", 0.4761, 0.1672, 0.9139], ["O", 0.1874, 0.3076, 0.6362], ["Sn", 0.0005, 0.821, 0.6561], ["Sn", 0.7899, 0.0038, 0.6601], ["O", 0.0164, 0.3888, 0.792], ["Hf", 0.314, 0.2682, 0.6676], ["O", 0.7797, 0.3241, 0.9033], ["Sn", 0.1565, 0.6773, 0.8858], ["N", 0.3543, 0.1561, 0.6393], ["Hf", 0.9943, 0.6779, 0.9502], ["Hf", 0.4918, 0.6643, 0.6629], ["O", 0.6769, 0.7494, 0.8036], ["Sn", 0.8273, 0.5084, 0.8874], ["Sn", 0.501, 0.3492, 0.9353], ["O", 0.6874, 0.3527, 0.636], ["O", 0.4942, 0.9621, 0.6352], ["Sn", 0.7138, 0.0065, 0.7293], ["O", 0.3697, 0.6929, 0.9608], ["O", 0.5059, 0.5016, 0.639], ["O", 0.1747, 0.3752, 0.9601], ["O", 0.2471, 0.1349, 0.7516], ["N", 0.3527, 0.5795, 0.7993], ["O", 0.9848, 0.024, 0.9622], ["N", 0.8374, 0.6872, 0.861], ["Sn", 0.1771, 0.5676, 0.7825], ["O", 0.9895, 0.928, 0.7443], ["O", 0.3409, 0.3588, 0.9121], ["Sn", 0.1702, 0.9729, 0.7195], ["O", 0.5139, 0.0443, 0.8528], ["O", 0.7895, 0.4542, 0.6875], ["O", 0.6591, 0.1551, 0.7424], ["O", 0.5442, 0.3443, 0.747], ["O", 0.9508, 0.9604, 0.6387], ["O", 0.0019, 0.4826, 0.6354], ["Sn", 0.3076, 0.0078, 0.9394], ["Sn", 0.34, 0.8195, 0.7225], ["N", 0.9919, 0.5282, 0.8594], ["O", 0.6693, 0.5118, 0.912], ["O", 0.8473, 0.8557, 0.9125], ["O", 0.2454, 0.8875, 0.7515], ["O", 0.6742, 0.8427, 0.9586], ["N", 0.2129, 0.6232, 0.7403], ["O", 0.7718, 0.64, 0.7493], ["O", 0.9895, 0.9994, 0.7971], ["O", 0.7171, 0.833, 0.7507], ["O", 0.5109, 0.8628, 0.7446], ["Hf", 0.8723, 0.0409, 0.9333], ["O", 0.6354, 0.8448, 0.8568], ["Sn", 0.9977, 0.8601, 0.8849], ["Sn", 0.0651, 0.1356, 0.7597], ["Sn", 0.4448, 0.0635, 0.6625], ["O", 0.5065, 0.3339, 0.6868], ["O", 0.2711, 0.6218, 0.9084], ["O", 0.1784, 0.3148, 0.8512], ["Sn", 0.3292, 0.5124, 0.937], ["Hf", 0.8572, 0.8055, 0.7793], ["N", 0.8673, 0.1846, 0.6379], ["Hf", 0.6847, 0.6894, 0.9346], ["N", 0.9955, 0.686, 0.908], ["O", 0.5241, 0.6889, 0.9144], ["O", 0.8282, 0.6532, 0.638], ["O", 0.0168, 0.1673, 0.9072]]}, "definitions": "The barrier for holes is the channel's valence edge less the insulator's, and that for electrons is the insulator's conduction edge less the channel's. By our own rule, the glass's valence edge passes over one filled level for every 20 anions, which in oxides usually puts it 0.2 to 0.7 eV under the highest, and with nitrogen can put it further. Its conduction edge passes over up to as many empty levels that are spread over fewer than ten atoms.", "notes_on_the_results": {"known_limit": "Against 12 measured cases on GaN and SiC, ten of this method's conduction edges were within about 0.8 eV, as often high as low. MgO's was about 3 eV too low, and that of an oxide of Al and Ti 1.5 eV too high. So a change in the barrier for electrons between insulators was no better than predicting none. "}, "run_times": ["r²SCAN and HSE06 on the channel's crystal (4 atoms): 11 s on 16 vCPUs (Intel Xeon).", "melt, quench and vibrations of the glass with PET-MAD, 6 runs (107 atoms): 2,401 to 2,571 s each on 4 vCPUs (AMD EPYC).", "r²SCAN relaxation of the glass in the DFT code, 6 runs (107 atoms): 187 to 703 s each on 16 vCPUs (Intel Xeon).", "levels of the glass in the DFT code, once with HSE06 and twice with dielectric-dependent PBE0, 6 runs (107 atoms): 375 to 945 s each on 16 vCPUs (AMD EPYC, Intel Xeon).", "melt and quench of the insulator on the channel with PET-MAD, 10 runs (289 atoms): 753 to 5,205 s each on 16 vCPUs (AMD EPYC, Intel Xeon).", "r²SCAN relaxation of the stack in the DFT code, 10 runs (379 atoms): 431 to 2,331 s each on 16 vCPUs (AMD EPYC, Intel Xeon)."]}